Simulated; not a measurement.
{"material": "amorphous SiO₂/largely crystalline HfO₂ with an oxide layer of 50% Dy and 50% Po", "family": "dipole layers between amorphous silica and largely crystalline hafnia", "design": {"dopant": "Dy", "codopant": "Po", "share": 50}, "added_cations_1e14_per_cm2": {"Dy": 3.63, "Po": 3.63}, "method": "Learned potentials made this structure. NEP89 quenched the two films, and PET-MAD relaxed them, and then, with every mass set to 25 u, melted the middle of the stack at 5000 K, held it at 3200 K for 4.5 ps, cooled it to 1400 K in 9 ps and then to 100 K, and relaxed it. r²SCAN in our DFT code at 500 eV (PAW, Γ point, dipole correction) then relaxed it for up to 12 steps, towards 0.12 eV/Å. Atoms tagged 0 stayed where the potentials put them, and those tagged 2 moved as one body. The undoped stacks' and crystalline oxides' values were calculated beforehand in our DFT code, with the same PAW files. A threshold shift is the vacuum step of a blank, which is the same stack with a layer of HfO₂, less this stack's. The learned potential is poor for open 4f shells, so it melted Y in place of Dy, and only the DFT relaxation tells the two apart. There Dy is trivalent, with its 4f electrons held in the core, so their levels are left out of the gap.", "check_against_measurements": "This method missed its check: for six elements, differences between mean shifts were 0.32 V off, where 0.25 was allowed and predicting no change gives 0.44. That supports a large change's direction, and not its size. The other quantities are unchecked. Measured with Dy alone, in other stacks: about −0.25 V from a 1 nm cap, of which an unknown share reached the interface (Van Elshocht et al., Journal of Vacuum Science and Technology B 27, 209, 2009). No measured shift was compared for Po.", "limits": "There is no silicon channel, gate metal or fixed charge, and the layer was put at the interface by hand. The potentials have no explicit long-range electrostatics. PET-MAD's energies favour large dipoles more than r²SCAN's do, so it probably exaggerates differences between layers. The slab's free faces can set its gap. The melt's height is fixed by an assumed volume for each oxide, which the added thickness mostly repeats.", "note": "This is one small glass. Its step scatters from glass to glass by 0.6 to 1.2 V, depending on the layer, so only the mean of many is a prediction. A state's shares are as our DFT code divides it among the atoms, and another division would give other shares.", "caution": "Some of these results are doubtful; see the notes after them.", "zero_of_the_shifts": "The blank only adds HfO₂ to HfO₂, which should shift nothing, yet its vacuum step lies 0.26 ± 0.05 V from that of the stack with no layer, for an unknown cause. So the zero of these shifts is unsure by about that much, and those from the blank were mostly more negative than the measured ones.", "threshold_shift_of_all_cells_V": {"mean": -0.681, "standard_error": 0.073, "cells": 126, "mean_from_the_stack_with_no_layer": -0.402}, "r2SCAN": {"vacuum_step_hafnia_less_silica_eV": -1.296, "slab_gap_eV": 4.055, "highest_filled_state_shares": {"O": 0.89, "Si": 0.01, "Hf": 0.03, "Dy": 0.01, "Po": 0.06}, "lowest_empty_state_shares": {"O": 0.48, "Si": 0.02, "Hf": 0.11, "Dy": 0.01, "Po": 0.38}, "threshold_shift_V": -0.263, "largest_force_left_eV_per_angstrom": 0.104, "dopants": {"Dy": {"effective_coordination_number": 5.26, "oxygen_bond_angstrom": 2.277, "share_of_its_oxygens_on_Si": 0.24, "share_of_its_oxygens_on_Hf": 0.81}, "Po": {"effective_coordination_number": 4.32, "oxygen_bond_angstrom": 2.119, "share_of_its_oxygens_on_Si": 0.41, "share_of_its_oxygens_on_Hf": 0.53}}, "Si_O_Si_bridges": 42, "oxygens_on_one_Si": 12, "O_O_bonds": 0}, "structure_from_the_learned_potentials": {"cell_angstrom": [10.5, 10.5, 29.0], "elements": "O O Si O O O O Si Si O O Si O O O Si O O Si Si Si O O Si O O O Si O O Si Si O O O O O Si Si O O O Si Si O O Si O O Si O O O O O O O O O Si O Si Si O O O O Si Si O O Si O Hf O Hf O Hf Hf O O Hf Hf O O O O Hf O O O O O O O Hf O Hf O Hf O Hf O O Hf O O Hf O O O Hf O Hf O O O O O Hf O O O Hf O O O O Hf Hf O Hf Hf Hf O O O Hf O O O O O Hf O O Dy O O O O O O O O Dy O O Po O O Po Dy Po Dy Po", "tags": "0111010001010011100100100000110011000100101011101110101000011010111101111122111211212222112221121111121221112222222211111211121212211212222112221111111111111111111111", "positions_angstrom": [[2.293, 9.936, 7.047], [7.874, 0.641, 10.035], [4.646, 9.02, 10.834], [2.89, 5.481, 10.671], [10.026, 10.475, 7.252], [7.185, 5.379, 12.471], [7.614, 9.796, 5.943], [3.198, 8.731, 6.453], [0.568, 2.601, 8.52], [2.208, 2.763, 12.526], [9.346, 1.275, 5.155], [0.886, 1.735, 12.563], [1.461, 1.271, 8.528], [9.196, 4.045, 5.287], [4.335, 1.223, 12.297], [6.225, 6.443, 9.64], [7.704, 6.784, 10.286], [6.15, 9.936, 8.099], [1.002, 10.329, 7.947], [6.326, 4.227, 11.654], [3.392, 6.002, 7.329], [3.493, 7.612, 7.606], [7.494, 3.052, 11.31], [0.441, 7.893, 5.652], [5.853, 1.203, 6.137], [0.282, 7.858, 7.294], [1.754, 5.787, 7.396], [6.083, 5.442, 6.594], [1.46, 5.921, 13.805], [7.5, 8.51, 13.025], [0.398, 6.431, 8.104], [9.341, 2.633, 6.076], [5.838, 4.996, 10.31], [3.689, 2.973, 10.335], [2.081, 8.043, 5.381], [0.166, 2.857, 6.978], [4.703, 9.292, 5.971], [2.998, 4.244, 9.598], [6.062, 10.117, 6.483], [10.09, 9.16, 5.071], [7.72, 6.636, 15.226], [6.029, 2.026, 8.598], [9.128, 8.509, 13.244], [9.2, 10.286, 5.847], [0.823, 9.555, 9.403], [1.514, 3.759, 9.157], [1.653, 9.574, 10.79], [9.614, 5.577, 7.509], [10.017, 2.348, 11.9], [3.77, 2.664, 11.925], [9.682, 2.772, 9.408], [6.267, 6.156, 8.037], [9.485, 9.841, 12.44], [4.55, 5.86, 6.128], [5.671, 10.277, 10.549], [10.116, 6.56, 5.141], [7.469, 5.895, 5.821], [5.995, 3.833, 6.598], [8.076, 2.392, 7.056], [6.481, 0.537, 9.278], [0.401, 1.651, 14.132], [9.087, 5.544, 5.932], [9.114, 3.205, 10.856], [3.85, 4.76, 8.299], [1.447, 8.266, 11.772], [4.521, 8.848, 12.46], [5.238, 7.658, 10.125], [8.384, 6.08, 11.582], [6.465, 2.39, 7.08], [9.348, 4.818, 11.118], [0.403, 6.634, 9.666], [9.628, 2.088, 15.127], [6.709, 4.353, 20.243], [8.337, 0.118, 19.597], [4.703, 0.431, 21.919], [8.195, 1.693, 23.498], [9.642, 8.536, 14.783], [1.209, 5.433, 19.736], [8.153, 4.923, 16.182], [6.441, 2.844, 23.927], [1.574, 1.845, 18.689], [9.46, 7.931, 16.669], [9.941, 4.279, 22.396], [6.449, 3.798, 16.314], [4.702, 5.681, 21.914], [9.948, 0.403, 23.872], [1.192, 0.436, 21.915], [4.697, 6.941, 23.495], [5.118, 5.841, 14.827], [10.151, 1.994, 16.659], [9.951, 8.094, 23.925], [8.198, 8.409, 22.112], [4.7, 8.408, 22.107], [8.473, 4.208, 18.082], [8.294, 1.177, 14.867], [4.696, 1.693, 23.498], [6.655, 9.609, 20.049], [3.186, 1.539, 17.221], [10.022, 9.717, 20.29], [6.702, 8.303, 18.438], [8.048, 6.733, 17.782], [1.193, 1.694, 23.497], [4.745, 7.847, 18.045], [1.192, 3.16, 22.106], [1.194, 6.944, 23.492], [6.73, 8.951, 16.278], [0.92, 4.503, 18.005], [10.291, 2.859, 18.446], [6.452, 0.403, 23.87], [4.695, 3.155, 22.103], [2.945, 5.651, 23.857], [9.948, 9.531, 22.399], [8.191, 5.687, 21.915], [2.944, 4.274, 22.393], [8.193, 3.16, 22.108], [1.187, 5.684, 21.912], [6.645, 6.923, 19.859], [2.896, 4.423, 20.32], [4.902, 4.77, 18.152], [1.008, 8.567, 19.533], [8.896, 1.965, 19.521], [2.945, 8.091, 23.924], [2.425, 7.05, 19.338], [3.063, 8.19, 16.999], [9.982, 4.348, 20.253], [6.446, 5.651, 23.871], [8.61, 9.249, 18.072], [6.445, 8.093, 23.929], [4.53, 4.659, 16.255], [6.451, 9.526, 22.401], [8.203, 0.436, 21.917], [6.712, 0.462, 15.985], [8.286, 5.654, 19.688], [6.444, 4.278, 22.398], [2.739, 10.115, 17.228], [9.943, 2.845, 23.925], [2.945, 0.402, 23.866], [8.197, 6.941, 23.499], [2.944, 2.843, 23.923], [2.604, 9.717, 20.244], [10.076, 6.037, 16.224], [1.198, 8.411, 22.101], [9.942, 5.652, 23.868], [2.948, 9.527, 22.398], [9.423, 7.033, 12.425], [9.224, 3.685, 14.979], [6.406, 3.028, 18.538], [5.022, 3.662, 12.438], [6.015, 10.478, 13.981], [10.218, 6.928, 19.757], [7.06, 0.966, 17.867], [0.806, 8.326, 17.497], [3.204, 9.485, 10.286], [4.343, 1.871, 18.752], [2.776, 6.095, 16.432], [2.874, 1.422, 20.335], [3.922, 8.568, 15.258], [1.425, 0.402, 11.772], [1.242, 4.976, 15.572], [4.764, 0.999, 15.95], [3.143, 3.246, 16.067], [4.006, 10.368, 13.919], [4.528, 6.12, 19.74], [6.069, 7.641, 14.547], [7.549, 0.206, 12.152], [1.179, 6.239, 11.619]]}, "structure_after_r2SCAN": {"cell_angstrom": [10.5, 10.5, 29.0], "elements": "O O Si O O O O Si Si O O Si O O O Si O O Si Si Si O O Si O O O Si O O Si Si O O O O O Si Si O O O Si Si O O Si O O Si O O O O O O O O O Si O Si Si O O O O Si Si O O Si O Hf O Hf O Hf Hf O O Hf Hf O O O O Hf O O O O O O O Hf O Hf O Hf O Hf O O Hf O O Hf O O O Hf O Hf O O O O O Hf O O O Hf O O O O Hf Hf O Hf Hf Hf O O O Hf O O O O O Hf O O Dy O O O O O O O O Dy O O Po O O Po Dy Po Dy Po", "tags": "0111010001010011100100100000110011000100101011101110101000011010111101111122111211212222112221121111121221112222222211111211121212211212222112221111111111111111111111", "positions_angstrom": [[2.293, 9.936, 7.047], [7.936, 0.633, 9.948], [4.725, 8.978, 10.692], [3.01, 5.383, 10.687], [10.026, 10.475, 7.252], [7.262, 5.306, 12.388], [7.614, 9.796, 5.943], [3.198, 8.731, 6.453], [0.568, 2.601, 8.52], [2.213, 2.748, 12.355], [9.346, 1.275, 5.155], [0.996, 1.603, 12.376], [1.461, 1.271, 8.528], [9.196, 4.045, 5.287], [4.29, 1.144, 12.295], [6.301, 6.38, 9.62], [7.81, 6.66, 10.211], [6.15, 9.936, 8.099], [1.002, 10.329, 7.947], [6.369, 4.145, 11.601], [3.392, 6.002, 7.329], [3.493, 7.612, 7.606], [7.526, 2.969, 11.277], [0.441, 7.893, 5.652], [5.853, 1.203, 6.137], [0.282, 7.858, 7.294], [1.754, 5.787, 7.396], [6.083, 5.442, 6.594], [1.775, 5.856, 13.647], [7.722, 8.462, 12.827], [0.398, 6.431, 8.104], [9.341, 2.633, 6.076], [5.885, 4.936, 10.277], [3.764, 2.886, 10.25], [2.081, 8.043, 5.381], [0.166, 2.857, 6.978], [4.703, 9.292, 5.971], [3.042, 4.183, 9.584], [6.062, 10.117, 6.483], [10.09, 9.16, 5.071], [7.978, 6.406, 14.864], [6.029, 2.026, 8.598], [9.342, 8.405, 13.004], [9.2, 10.286, 5.847], [0.85, 9.491, 9.353], [1.524, 3.734, 9.198], [1.77, 9.466, 10.673], [9.614, 5.577, 7.509], [10.052, 2.156, 11.8], [3.806, 2.578, 11.841], [9.667, 2.724, 9.35], [6.267, 6.156, 8.037], [9.732, 9.698, 12.165], [4.55, 5.86, 6.128], [5.728, 10.27, 10.53], [10.116, 6.56, 5.141], [7.469, 5.895, 5.821], [5.995, 3.833, 6.598], [8.076, 2.392, 7.056], [6.509, 0.542, 9.258], [0.595, 1.378, 13.938], [9.087, 5.544, 5.932], [9.137, 3.078, 10.817], [3.85, 4.76, 8.299], [1.64, 8.17, 11.672], [4.529, 8.683, 12.275], [5.357, 7.621, 10.049], [8.502, 5.951, 11.488], [6.465, 2.39, 7.08], [9.44, 4.664, 11.109], [0.41, 6.582, 9.662], [9.742, 1.797, 14.792], [6.934, 3.939, 19.802], [8.557, -0.291, 19.199], [4.957, -0.02, 21.456], [8.449, 1.242, 23.034], [9.892, 8.395, 14.526], [1.472, 4.99, 19.282], [8.341, 4.651, 15.794], [6.695, 2.393, 23.463], [1.739, 1.447, 18.293], [9.714, 7.575, 16.316], [10.195, 3.827, 21.932], [6.701, 3.383, 15.872], [4.956, 5.229, 21.45], [10.202, -0.049, 23.409], [1.445, -0.015, 21.451], [4.951, 6.489, 23.032], [5.38, 5.6, 14.644], [10.128, 1.586, 16.339], [10.204, 7.642, 23.461], [8.452, 7.958, 21.648], [4.954, 7.956, 21.643], [8.686, 3.85, 17.663], [8.42, 0.912, 14.379], [4.95, 1.242, 23.034], [6.88, 9.188, 19.632], [3.325, 1.202, 16.841], [10.256, 9.289, 19.832], [6.894, 7.91, 18.027], [8.254, 6.351, 17.365], [1.446, 1.242, 23.033], [4.942, 7.465, 17.684], [1.446, 2.709, 21.642], [1.448, 6.492, 23.028], [6.836, 8.633, 15.885], [1.139, 4.077, 17.533], [10.443, 2.471, 18.087], [6.705, -0.049, 23.406], [4.949, 2.703, 21.64], [3.198, 5.2, 23.394], [10.202, 9.079, 21.935], [8.444, 5.235, 21.451], [3.197, 3.822, 21.929], [8.446, 2.708, 21.644], [1.44, 5.233, 21.448], [6.875, 6.512, 19.428], [3.133, 3.959, 19.85], [5.143, 4.329, 17.712], [1.261, 8.125, 19.16], [9.024, 1.581, 19.111], [3.199, 7.64, 23.46], [2.666, 6.606, 18.958], [3.291, 7.821, 16.609], [10.246, 3.889, 19.793], [6.7, 5.2, 23.408], [8.806, 8.858, 17.647], [6.699, 7.641, 23.465], [4.786, 4.214, 15.828], [6.704, 9.075, 21.937], [8.457, -0.016, 21.453], [6.899, 0.15, 15.617], [8.52, 5.267, 19.26], [6.698, 3.826, 21.934], [2.937, 9.782, 16.646], [10.196, 2.393, 23.461], [3.199, -0.05, 23.402], [8.45, 6.489, 23.036], [3.198, 2.391, 23.46], [2.855, 9.298, 19.755], [10.301, 5.678, 15.844], [1.451, 7.959, 21.638], [10.195, 5.201, 23.404], [3.202, 9.075, 21.935], [9.569, 6.89, 12.286], [9.417, 3.393, 14.616], [6.635, 2.619, 18.119], [5.062, 3.572, 12.381], [6.12, 10.237, 13.669], [10.432, 6.47, 19.308], [7.243, 0.539, 17.505], [1.085, 7.936, 17.127], [3.298, 9.411, 10.086], [4.519, 1.479, 18.351], [3.02, 5.708, 16.134], [3.087, 1.01, 19.925], [4.224, 8.212, 14.91], [1.613, 0.322, 11.606], [1.493, 4.652, 15.268], [4.996, 0.742, 15.666], [3.296, 2.869, 15.629], [4.124, 10.12, 13.752], [4.773, 5.683, 19.3], [6.273, 7.385, 14.19], [7.774, 0.123, 12.059], [1.306, 6.15, 11.571]]}, "notes_on_the_results": {"known_limit": "Where our DFT code holds a lanthanide's 4f shell in the core, it uses pslibrary's PAW files with an added f projector. That projector was set by agreement with VASP, so a repeat in VASP isn't wholly independent. "}, "run_times": ["melt and quench of 2 cells with the learned potential PET-MAD, 64 runs (166 atoms): 2,064 to 7,037 s each on 4 vCPUs (AMD EPYC, Intel Xeon).", "r²SCAN relaxation in our DFT code, 128 runs (166 atoms): 518 to 2,985 s each on 16 vCPUs (AMD EPYC, Intel Xeon).", "HSE06 single point in our DFT code, 4 runs (166 atoms): 875 to 1,582 s each on 16 vCPUs (AMD EPYC, Intel Xeon)."]}